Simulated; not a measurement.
{"formula": "SiC", "crystal": "3C-SiC", "space_group": "F-43m", "property": "how much a point defect lowers the lattice thermal conductivity", "of": {"defect": "Cd on C's site", "site": "4c (0.25, 0.25, 0.25)", "charge": 1, "unpaired_electrons": 3, "guest's_distance_from_that_site_in_r²SCAN_Å": 0.0, "masses_amu": {"Cd": 112.4, "C": 12.0}, "1e20_per_cm3_as_percent_of_the_atoms": 0.1}, "series": ["Defects on C's site in 3C-SiC, at a charge of +1, as scatterers of heat", "Cd on C's site in 3C-SiC, at each charge, as a scatterer of heat", "Cd on C's site in different crystals, at a charge of +1, as a scatterer of heat"], "method": {"programs": "VASP 6.6.1 for the forces, phono3py 4.13 for three-phonon scattering and the Boltzmann equation, FourPhonon 1.3 for four-phonon scattering, and our own scripts for the sum over the three lowest branches, isotope scattering (by Tamura's formula), relaxations, force constants and T-matrix", "steps": ["The defect's spin and starting structure were taken from a separate search of ours in VASP, among several structures. By that search's energies in r²SCAN, set against HSE06's band edges, this is its stable charge for Fermi levels from 1.4 to 2.19 eV above the valence-band top, in a gap of 2.23 eV.", "It was relaxed in r²SCAN in supercells of 64 and 216 sites, and from r²SCAN's structure in HSE06 and in PBEsol in 64, each at that method's own lattice constants, in a uniform background charge, with its spin held. Since one k-point can distort a defect in the small supercell, r²SCAN relaxed it there with 4 symmetric ones, and the force that one alone then leaves was taken out of the other two methods' relaxations. Its distances and stretching constants are given for the large supercell in r²SCAN, and for the small one in the other two. ", "In each of those, force constants were calculated for the guest and its first neighbours, and for any far-moved or spin-bearing atoms and their neighbours, by moves of ±0.02 Å, with symmetry used for equivalent atoms. HSE06 and PBEsol take the change from the small supercell to the large one from r²SCAN. Further out, to about 8 Å, the change in the force constants comes from the defect's strain and the pure crystal's third-order constants.", "Each phonon's rate of scattering is the T-matrix's, which holds to all orders for one defect in an endless crystal (after Mingo and others, 2010). It's averaged over the defect's orientations, multiplied by the concentration, and added to the phonon's other rates. A rate that is given for a frequency is a weighted mean over the phonons within about 12% of it, each scaled to it as the fourth power (or within about 20% and as the square, for the pure crystal's). So near a sharp resonance it can be far from the rate at that very frequency. Mass and bonds interfere, so their separate parts don't add up to the whole. A resonance here is a frequency at which one scattering channel's phase shift rises through an odd multiple of π/2, where that channel scatters as strongly as it can. It may be sharp or very broad, and is counted only if the shift goes on by at least 0.1π before it falls back. The shifts are found with the crystal's spectrum smoothed over about 0.2% of its highest frequency, so a resonance that needs a sharper feature of that spectrum, such as a flat band's edge, isn't counted. In 200 tests on coarser grids of frequencies and wavevectors, 96% gave the same result within 3%. In the others the lowest resonance moved by up to 60%, or was found on only one grid.", "The pure crystal was relaxed in each method, at 0 K and with no thermal expansion. HSE06's was relaxed in r²SCAN with the hybrid's change in the forces and stress added, as found in a supercell of 64 atoms.", "Its harmonic force constants come from moving each atom by ±0.02 Å, in r²SCAN in a supercell of 216 atoms. HSE06's and PBEsol's are those, plus the method's own difference from r²SCAN in 64 atoms. Each supercell has one k-point, away from Γ, and a cutoff of 420 eV. The dipoles' long-range part has VASP's Born charges in PBEsol, and the electronic permittivity in r²SCAN from our DFT code. It's multiplied by 1.02 in HSE06 and 0.92 in PBEsol, as fitted to their distant force constants.", "Its third- and fourth-order constants were fitted to the forces in small, randomly shaken supercells, in r²SCAN and in PBEsol. HSE06 has no fit of its own. It takes r²SCAN's, with the third order multiplied by 1.02, the ratio of the two methods' cubic forces in one shaken supercell.", "The conductivity is the lattice's alone, with three-phonon, four-phonon and natural isotope scattering, and is a mean over directions unless one is named. Relaxation times were summed over a mesh of 29,791 wavevectors, except in the three lowest branches, which our own script summed over 6,000 distinct ones that crowd towards Γ. There the three- and four-phonon rates are interpolated, with the three-phonon ones near Γ calculated on meshes two and four times as fine. For longer waves than were calculated, both are taken to fall as the square of the frequency. What the full solution of the Boltzmann equation adds to the relaxation times' result was taken from a mesh of 9,261 wavevectors, and the tunnelling between branches was added."], "known_error": "This method missed our pass mark against measurements at 300 K. For 11 impurities that give few free carriers, r²SCAN's added thermal resistivity is typically off by a factor of 1.6, either way, where the mark was 1.5. The worst three are off by 2.5 to 3, and the conductivity itself typically by 22%. Of 21 pairs of their samples that differ clearly, 15 are in the right order. A twelfth impurity gave no result. It's much worse for dopants that give free carriers. For five in Si, 3C-SiC and GaN, the measured added resistivity is typically four times r²SCAN's, and can be far more, probably because the carriers' own scattering is left out. So these values aren't those of a crystal with that many free carriers. The change in the force constants is cut off beyond the nearest atoms, in every method alike. Against r²SCAN's own forces for a frozen sound wave, on ten dopants, that put the bonds' part of the scattering off by about 10% in the middle of the acoustic band, and by a typical factor of 1.5 (2.7 at worst) at the lowest frequencies tested, either way. Against published calculations of 12 defects, r²SCAN's added resistivity is within 40% for nine. For three shallow dopants it's about two to four times smaller than theirs, which we haven't explained."}, "results": {"r²SCAN": {"mean_conductivity_at_300_K_without_free_carriers_W_per_m_K": {"pure": 477, "1e17 per cm³": 474, "1e18 per cm³": 458, "1e19 per cm³": 370, "1e20 per cm³": 164, "1e21 per cm³": 40.3}, "defects_per_cm3_that_lower_it_by": {"a tenth": 3.2e+18, "half": 4.5e+19}, "with_1e20_defects_per_cm3": {"fall_at_300_K_percent": 66, "added_thermal_resistivity_at_300_K_m_K_per_kW": 4.0, "conductivity_at_300_K_with_part_of_the_scattering_W_per_m_K": {"the change of mass alone": 176, "the change of the bonds alone": 222}, "other_conductivities_W_per_m_K": {"at 200 K": {"pure": 921, "with_defects": 204}, "at 400 K": {"pure": 317, "with_defects": 138}, "at 600 K": {"pure": 190, "with_defects": 105}, "with boundaries that limit free paths to 20 nm, at 300 K": {"pure": 37.9, "with_defects": 28.7}, "with boundaries that limit free paths to 100 nm, at 300 K": {"pure": 115, "with_defects": 62.1}, "with boundaries that limit free paths to 1000 nm, at 300 K": {"pure": 282, "with_defects": 102}}, "below_which_half_of_the_heat_is_carried_by_relaxation_times_at_300_K": {"frequency_THz": {"pure": 5.7}, "free_path_nm": {"pure": 470}}, "mean_scattering_rates_of_phonons_at_300_K_per_ns": {"2 THz": {"by_the_defects": 4.7, "by_their_mass_alone": 1.1, "by_their_bonds_alone": 0.25, "in_the_pure_crystal": 1.9}, "3 THz": {"by_the_defects": 560, "by_their_mass_alone": 8.6, "by_their_bonds_alone": 1.5, "in_the_pure_crystal": 9.2}, "4 THz": {"by_the_defects": 26, "by_their_mass_alone": 62, "by_their_bonds_alone": 10, "in_the_pure_crystal": 8.1}, "6 THz": {"by_the_defects": 42, "by_their_mass_alone": 330, "by_their_bonds_alone": 88, "in_the_pure_crystal": 25}, "8 THz": {"by_the_defects": 140, "by_their_mass_alone": 86, "by_their_bonds_alone": 140, "in_the_pure_crystal": 28}, "12 THz": {"by_the_defects": 140, "by_their_mass_alone": 72, "by_their_bonds_alone": 130, "in_the_pure_crystal": 100}}}, "lowest_resonance": {"frequency_THz": 2.8}, "the_guest's_neighbours": [{"to": "4 Si", "distance_Å": 2.31, "stretching_constant_eV_per_Å2": 11.9}], "C's_neighbours_in_the_pure_crystal": [{"to": "4 Si", "distance_Å": 1.89, "stretching_constant_eV_per_Å2": 10.0}], "principal_stiffnesses_against_moving_that_atom_alone_eV_per_Å2": {"Cd": [17.0, 17.0, 17.0], "C in the pure crystal": [25.4, 25.4, 25.4]}}, "HSE06": {"mean_conductivity_at_300_K_without_free_carriers_W_per_m_K": {"pure": 517, "1e17 per cm³": 514, "1e18 per cm³": 495, "1e19 per cm³": 396, "1e20 per cm³": 168, "1e21 per cm³": 40.5}, "defects_per_cm3_that_lower_it_by": {"a tenth": 3e+18, "half": 4.1e+19}, "with_1e20_defects_per_cm3": {"fall_at_300_K_percent": 67, "added_thermal_resistivity_at_300_K_m_K_per_kW": 4.0, "conductivity_at_300_K_with_part_of_the_scattering_W_per_m_K": {"the change of mass alone": 183, "the change of the bonds alone": 224}, "other_conductivities_W_per_m_K": {"at 200 K": {"pure": 986, "with_defects": 206}, "at 400 K": {"pure": 344, "with_defects": 143}, "at 600 K": {"pure": 207, "with_defects": 110}, "with boundaries that limit free paths to 20 nm, at 300 K": {"pure": 39.1, "with_defects": 29.3}, "with boundaries that limit free paths to 100 nm, at 300 K": {"pure": 121, "with_defects": 63.9}, "with boundaries that limit free paths to 1000 nm, at 300 K": {"pure": 305, "with_defects": 106}}, "below_which_half_of_the_heat_is_carried_by_relaxation_times_at_300_K": {"frequency_THz": {"pure": 5.8}, "free_path_nm": {"pure": 510}}, "mean_scattering_rates_of_phonons_at_300_K_per_ns": {"2 THz": {"by_the_defects": 6.3, "by_their_mass_alone": 1.1, "by_their_bonds_alone": 0.28, "in_the_pure_crystal": 1.9}, "3 THz": {"by_the_defects": 180, "by_their_mass_alone": 8.6, "by_their_bonds_alone": 1.9, "in_the_pure_crystal": 8.5}, "4 THz": {"by_the_defects": 22, "by_their_mass_alone": 61, "by_their_bonds_alone": 17, "in_the_pure_crystal": 7.4}, "6 THz": {"by_the_defects": 44, "by_their_mass_alone": 330, "by_their_bonds_alone": 67, "in_the_pure_crystal": 22}, "8 THz": {"by_the_defects": 150, "by_their_mass_alone": 86, "by_their_bonds_alone": 150, "in_the_pure_crystal": 28}, "12 THz": {"by_the_defects": 150, "by_their_mass_alone": 71, "by_their_bonds_alone": 130, "in_the_pure_crystal": 91}}}, "lowest_resonance": {"frequency_THz": 2.6}, "the_guest's_neighbours": [{"to": "4 Si", "distance_Å": 2.3, "stretching_constant_eV_per_Å2": 12.4}], "C's_neighbours_in_the_pure_crystal": [{"to": "4 Si", "distance_Å": 1.88, "stretching_constant_eV_per_Å2": 10.5}], "principal_stiffnesses_against_moving_that_atom_alone_eV_per_Å2": {"Cd": [16.6, 16.6, 16.6], "C in the pure crystal": [26.1, 26.1, 26.1]}}, "PBEsol": {"mean_conductivity_at_300_K_without_free_carriers_W_per_m_K": {"pure": 463, "1e17 per cm³": 459, "1e18 per cm³": 441, "1e19 per cm³": 356, "1e20 per cm³": 156, "1e21 per cm³": 37.4}, "defects_per_cm3_that_lower_it_by": {"a tenth": 2.9e+18, "half": 4.3e+19}, "with_1e20_defects_per_cm3": {"fall_at_300_K_percent": 66, "added_thermal_resistivity_at_300_K_m_K_per_kW": 4.3, "conductivity_at_300_K_with_part_of_the_scattering_W_per_m_K": {"the change of mass alone": 167, "the change of the bonds alone": 192}, "other_conductivities_W_per_m_K": {"at 200 K": {"pure": 892, "with_defects": 194}, "at 400 K": {"pure": 306, "with_defects": 130}, "at 600 K": {"pure": 182, "with_defects": 98.4}, "with boundaries that limit free paths to 20 nm, at 300 K": {"pure": 37.5, "with_defects": 28.1}, "with boundaries that limit free paths to 100 nm, at 300 K": {"pure": 113, "with_defects": 60.5}, "with boundaries that limit free paths to 1000 nm, at 300 K": {"pure": 279, "with_defects": 103}}, "below_which_half_of_the_heat_is_carried_by_relaxation_times_at_300_K": {"frequency_THz": {"pure": 5.5}, "free_path_nm": {"pure": 510}}, "mean_scattering_rates_of_phonons_at_300_K_per_ns": {"2 THz": {"by_the_defects": 410, "by_their_mass_alone": 1.3, "by_their_bonds_alone": 0.38, "in_the_pure_crystal": 2.6}, "3 THz": {"by_the_defects": 16, "by_their_mass_alone": 11, "by_their_bonds_alone": 4.6, "in_the_pure_crystal": 8.7}, "4 THz": {"by_the_defects": 14, "by_their_mass_alone": 89, "by_their_bonds_alone": 210, "in_the_pure_crystal": 7.2}, "6 THz": {"by_the_defects": 55, "by_their_mass_alone": 240, "by_their_bonds_alone": 55, "in_the_pure_crystal": 25}, "8 THz": {"by_the_defects": 160, "by_their_mass_alone": 77, "by_their_bonds_alone": 160, "in_the_pure_crystal": 32}, "12 THz": {"by_the_defects": 150, "by_their_mass_alone": 85, "by_their_bonds_alone": 140, "in_the_pure_crystal": 100}}}, "lowest_resonance": {"frequency_THz": 2.1}, "the_guest's_neighbours": [{"to": "3 Si", "distance_Å": 2.31, "stretching_constant_eV_per_Å2": 11.4}, {"to": "1 Si", "distance_Å": 2.32, "stretching_constant_eV_per_Å2": 10.6}], "C's_neighbours_in_the_pure_crystal": [{"to": "4 Si", "distance_Å": 1.89, "stretching_constant_eV_per_Å2": 10.1}], "principal_stiffnesses_against_moving_that_atom_alone_eV_per_Å2": {"Cd": [14.8, 15.0, 15.0], "C in the pure crystal": [24.3, 24.3, 24.3]}}}, "agreement": "At 300 K, 1e20 of these defects per cm³ lower the mean conductivity by 66% in r²SCAN, 67% in HSE06 and 66% in PBEsol. So the methods agree closely on the added resistivity, whose largest value is 1.07 times the smallest. Beside that of the C that it replaces, the guest's mean stiffness is 33% lower in r²SCAN, 36% lower in HSE06 and 38% lower in PBEsol. In every method the changes of mass and of the bonds scatter about equally. The lowest resonance is at 2.8 THz in r²SCAN, 2.6 THz in HSE06 and 2.1 THz in PBEsol.", "structure": {"host": {"cell_in_Å": {"r²SCAN": {"a": 4.354}, "HSE06": {"a": 4.344}, "PBEsol": {"a": 4.358}}, "sites_in_r²SCAN": [["Si", "4a", 0.0, 0.0, 0.0], ["C", "4c", 0.25, 0.25, 0.25]], "starting_structure": "a measured one from the Crystallography Open Database"}, "the_guest's_place_in_r²SCAN_as_fractions_of_the_cell": [0.25, 0.25, 0.25], "nearby_atoms_in_r²SCAN_in_Å_from_the_guest_with_x_along_a_and_y_in_the_plane_of_a_and_b": [["Cd", 0.0, 0.0, 0.0], ["Si", -1.33, -1.33, -1.34], ["Si", 1.33, 1.33, -1.33], ["Si", 1.34, -1.33, 1.33], ["Si", -1.33, 1.34, 1.33], ["C", 2.24, 2.24, 0.01], ["C", -2.24, -2.24, 0.01], ["C", -2.24, 0.01, -2.24], ["C", -0.01, 2.24, -2.24], ["C", 2.24, 0.01, 2.24], ["C", -0.01, -2.24, 2.24], ["C", 2.24, -2.24, -0.01], ["C", 0.01, -2.24, -2.24], ["C", 2.24, -0.01, -2.24], ["C", -2.24, 2.24, -0.01], ["C", -2.24, -0.01, 2.24], ["C", 0.01, 2.24, 2.24]]}, "notes": {"on all the methods": ["These values are for this defect alone, spread at random, with no clusters or precipitates. The higher concentrations may be far more than the crystal can dissolve.", "A charged defect comes with free carriers or with other defects that balance its charge, and their own scattering is left out, as is any heat that carriers conduct. For a shallow dopant, the free carriers can scatter more than the dopant does.", "The charge's pull on the ions is included only within the supercell. In 16 tests in r²SCAN, carrying it on to 11 Å by Coulomb's law typically raised the added resistivity by about 10% (from −4 to +21%), so it's probably a little low here, unless other charges screen that pull. The rates at the lowest frequencies typically rose by half, and at most nearly threefold, while some others fell. In 56 more tests it moved the lowest resonance by over 10% in about a tenth, and at most by a factor of two.", "Scattering by the defect's spin, or by its hopping between equivalent distortions, is left out.", "In r²SCAN the defect has less symmetry in the small supercell than in the large one. So where HSE06 and PBEsol split neighbours or stiffnesses that are alike in r²SCAN, that's probably their small supercell's doing.", "Spin–orbit coupling is left out.", "In r²SCAN, the added resistivity at 1e20 per cm³ changes by 7.3% without the finest mesh of wavevectors, by relaxation times.", "In the small supercell, one k-point leaves a force of up to 0.13 eV/Å in r²SCAN on the structure that was relaxed with several. So the defect feels its periodic images strongly there, and the other methods' differences from r²SCAN are less sure.", "The pure crystal's own force constants and scattering rates were calculated once beforehand, in 93 core-hours, which the runs below leave out.", "VASP prints its BRMIX warning once in a charged cell's first, rough run, since that starts from neutral atoms' density. That one is harmless."]}, "run_times": ["r²SCAN relaxation in VASP, 2 runs (64 to 216 atoms): 414 to 1,619 s each on 32 vCPUs (AMD EPYC, Intel Xeon).", "r²SCAN relaxation in VASP (64 atoms): 85 s on 16 vCPUs (AMD EPYC).", "r²SCAN force constants in VASP (64 atoms): 3,344 s on 16 vCPUs (Intel Xeon).", "the change in the force constants, and the supercell's stability, 4 runs: 1 to 2 s each on 4 vCPUs (AMD EPYC, Intel Xeon).", "r²SCAN force constants in VASP, 3 runs (216 atoms): 1,676 to 2,175 s each on 32 vCPUs (AMD EPYC, Intel Xeon).", "the T-matrix, and the Boltzmann equation in phono3py, 3 runs: 324 to 425 s each on 16 vCPUs (AMD EPYC, Intel Xeon).", "the scattering's phase shifts, for any resonances, 3 runs: 73 to 93 s each on 16 vCPUs (Intel Xeon).", "HSE06 relaxation in VASP (64 atoms): 466 s on 16 vCPUs (AMD EPYC).", "HSE06 single point, with the orbitals' phases, in VASP (64 atoms): 247 s on 16 vCPUs (AMD EPYC).", "HSE06 force constants in VASP, 2 runs (64 atoms): 1,728 to 1,901 s each on 16 vCPUs (AMD EPYC, Intel Xeon).", "PBEsol relaxation in VASP (64 atoms): 123 s on 16 vCPUs (AMD EPYC).", "PBEsol force constants in VASP (64 atoms): 589 s on 16 vCPUs (AMD EPYC)."]}